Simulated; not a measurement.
{"material": "amorphous SiO₂/largely crystalline HfO₂ with an oxide layer of 75% Lu and 25% Rb", "family": "dipole layers between amorphous silica and largely crystalline hafnia", "design": {"dopant": "Rb", "codopant": "Lu", "share": 75}, "added_cations_1e14_per_cm2": {"Lu": 5.44, "Rb": 1.81}, "method": "Learned potentials made this structure. NEP89 quenched the two films, and PET-MAD relaxed them, and then, with every mass set to 25 u, melted the middle of the stack at 5000 K, held it at 3200 K for 4.5 ps, cooled it to 1400 K in 9 ps and then to 100 K, and relaxed it. r²SCAN at 500 eV (PAW, Γ point, dipole correction) then relaxed it for up to 12 steps, towards 0.12 eV/Å. Atoms tagged 0 stayed where the potentials put them, and those tagged 2 moved as one body. The undoped stacks' and crystalline oxides' values were calculated beforehand in the DFT code, with the same PAW files. A threshold shift is the vacuum step of a blank, which is the same stack with a layer of HfO₂, less this stack's.", "check_against_measurements": "This method missed its check: for six elements, differences between mean shifts were 0.32 V off, where 0.25 was allowed and predicting no change gives 0.44. That supports a large change's direction, and not its size. The other quantities are unchecked. No measured shift was compared for Lu. No measured shift was compared for Rb.", "limits": "There is no silicon channel, gate metal or fixed charge, and the layer was put at the interface by hand. The potentials have no explicit long-range electrostatics. PET-MAD's energies favour large dipoles more than r²SCAN's do, so it probably exaggerates differences between layers. The slab's free faces can set its gap. The melt's height is fixed by an assumed volume for each oxide, which the added thickness mostly repeats.", "note": "This is one small glass. Its step scatters from glass to glass by 0.6 to 1.2 V, depending on the layer, so only the mean of many is a prediction. A state's shares are as the DFT code divides it among the atoms, and another division would give other shares.", "zero_of_the_shifts": "The blank only adds HfO₂ to HfO₂, which should shift nothing, yet its vacuum step lies 0.26 ± 0.05 V from that of the stack with no layer, for an unknown cause. So the zero of these shifts is unsure by about that much, and those from the blank were mostly more negative than the measured ones.", "threshold_shift_of_all_cells_V": {"mean": -0.663, "standard_error": 0.092, "cells": 127, "mean_from_the_stack_with_no_layer": -0.401}, "r2SCAN": {"vacuum_step_hafnia_less_silica_eV": -1.992, "slab_gap_eV": 2.607, "highest_filled_state_shares": {"O": 0.93, "Si": 0.05, "Hf": 0.0, "Lu": 0.0, "Rb": 0.02}, "lowest_empty_state_shares": {"O": 0.39, "Si": 0.0, "Hf": 0.61, "Lu": 0.0, "Rb": 0.0}, "threshold_shift_V": 0.421, "largest_force_left_eV_per_angstrom": 0.068, "dopants": {"Lu": {"effective_coordination_number": 5.08, "oxygen_bond_angstrom": 2.19, "share_of_its_oxygens_on_Si": 0.43, "share_of_its_oxygens_on_Hf": 0.62}, "Rb": {"effective_coordination_number": 5.56, "oxygen_bond_angstrom": 2.884, "share_of_its_oxygens_on_Si": 1.0, "share_of_its_oxygens_on_Hf": 0.18}}, "Si_O_Si_bridges": 42, "oxygens_on_one_Si": 12, "O_O_bonds": 0}, "structure_from_the_learned_potentials": {"cell_angstrom": [10.5, 10.5, 29.0], "elements": "O Si Si O O Si Si O O Si O O O O O O Si Si O O O O O Si O O O O O Si O O Si Si Si O O O O O Si O Si O O Si O Si O O O O O O Si Si Si O Si O Si O O O O O Si Si Si O O O O O O O Hf O O Hf Hf O Hf O Hf O O Hf O O O Hf O O Hf O Hf O O Hf O O O O Hf O O O Hf Hf O O O Hf O Hf O Hf O O O Hf O Hf O Hf O O O Hf O O Hf O O Hf O Hf O O O Hf O O Lu O O Lu O O O Rb O Lu Lu Lu Lu O O O O Rb", "tags": "011101101001001000001100111100000101100011010011010001100011010011011000122121121211212112122221111211222212211222212111211221121211122122112122111111111111111111", "positions_angstrom": [[3.617, 1.126, 7.38], [9.266, 2.556, 13.211], [5.559, 5.821, 14.639], [6.376, 2.882, 10.097], [2.63, 7.328, 5.554], [6.19, 8.108, 12.736], [2.193, 0.119, 10.21], [6.095, 4.151, 5.791], [5.609, 9.24, 13.685], [1.507, 3.139, 6.176], [9.418, 0.23, 6.008], [1.346, 7.914, 9.74], [2.141, 4.634, 5.937], [0.182, 6.115, 6.0], [4.316, 4.774, 14.55], [10.441, 2.784, 5.844], [6.279, 2.517, 5.981], [1.749, 6.162, 6.33], [7.219, 9.412, 6.859], [8.988, 1.961, 7.93], [8.656, 1.32, 14.114], [0.471, 5.422, 10.595], [2.459, 2.173, 5.28], [8.832, 9.543, 6.96], [1.97, 0.072, 11.808], [3.439, 9.297, 9.925], [10.065, 9.85, 12.538], [3.41, 9.132, 15.908], [9.32, 8.074, 6.564], [2.61, 7.685, 8.649], [4.846, 8.746, 6.32], [6.202, 2.205, 7.58], [6.778, 5.261, 6.781], [7.36, 1.984, 11.074], [9.443, 6.507, 6.936], [0.691, 0.576, 9.577], [8.15, 3.03, 12.086], [1.699, 2.822, 7.771], [9.465, 6.393, 8.567], [7.808, 2.2, 5.529], [9.42, 8.342, 12.508], [5.345, 7.929, 11.315], [3.26, 8.761, 6.097], [9.676, 7.638, 11.062], [5.09, 1.649, 5.264], [9.194, 1.832, 6.306], [3.028, 1.46, 9.812], [0.705, 0.478, 12.785], [9.324, 9.931, 8.459], [7.764, 8.45, 12.506], [3.969, 6.852, 8.963], [2.619, 8.9, 7.575], [6.53, 4.688, 8.281], [8.586, 1.217, 10.305], [3.739, 7.588, 16.227], [3.077, 2.262, 8.407], [6.088, 8.315, 7.227], [6.265, 6.781, 6.736], [0.092, 6.782, 9.932], [9.644, 3.791, 14.172], [3.602, 1.123, 5.75], [6.11, 6.55, 13.301], [8.343, 5.433, 6.436], [1.749, 6.509, 7.937], [5.116, 1.687, 15.088], [9.925, 7.649, 13.884], [5.746, 3.326, 8.658], [9.602, 0.874, 9.097], [4.713, 8.156, 9.86], [5.972, 8.356, 8.859], [3.092, 10.142, 5.247], [4.138, 3.494, 8.508], [5.134, 7.038, 15.638], [0.106, 7.857, 21.73], [0.155, 9.608, 23.684], [1.09, 4.391, 18.072], [1.521, 9.606, 22.21], [8.541, 2.384, 16.629], [8.787, 0.529, 18.668], [6.77, 2.599, 22.228], [0.035, 7.748, 19.688], [5.358, 0.854, 21.74], [4.774, 3.475, 16.036], [6.261, 0.807, 18.033], [9.362, 4.35, 23.32], [6.61, 4.774, 15.327], [8.214, 9.604, 23.75], [7.707, 2.448, 18.456], [6.44, 2.614, 20.119], [7.881, 4.349, 21.941], [9.207, 2.654, 19.905], [6.77, 6.1, 22.228], [2.956, 9.604, 23.744], [8.216, 6.104, 23.75], [1.521, 2.605, 22.207], [1.049, 7.537, 18.006], [5.074, 7.81, 19.61], [1.291, 6.073, 20.083], [3.777, 7.699, 17.906], [6.773, 9.601, 22.224], [6.429, 7.836, 18.06], [8.918, 8.273, 18.637], [5.4, 2.6, 23.7], [5.354, 4.349, 21.742], [1.52, 6.106, 22.21], [2.636, 7.857, 21.926], [9.275, 6.145, 19.948], [7.884, 7.851, 21.936], [9.36, 7.852, 23.32], [5.092, 4.247, 19.533], [8.572, 4.424, 18.266], [5.356, 7.845, 21.741], [8.214, 2.599, 23.753], [9.362, 0.853, 23.319], [5.4, 6.098, 23.7], [7.471, 9.639, 18.027], [0.104, 4.355, 21.728], [4.934, 0.742, 19.578], [0.072, 1.946, 12.42], [8.419, 9.668, 16.2], [0.157, 2.606, 23.685], [2.416, 2.658, 18.174], [3.727, 4.365, 17.815], [4.103, 4.354, 23.322], [5.399, 9.602, 23.691], [10.272, 4.364, 19.631], [1.268, 2.649, 20.068], [2.638, 0.854, 21.924], [6.062, 3.634, 17.755], [4.103, 7.853, 23.322], [3.953, 6.019, 19.729], [3.897, 9.507, 19.727], [10.458, 1.054, 19.627], [2.634, 4.358, 21.926], [0.156, 6.104, 23.686], [7.926, 6.411, 18.464], [0.109, 0.859, 21.728], [4.104, 0.852, 23.32], [0.943, 9.66, 19.903], [0.742, 1.497, 17.82], [7.887, 0.852, 21.933], [2.444, 5.977, 18.24], [2.957, 2.605, 23.736], [2.957, 6.107, 23.741], [9.921, 0.825, 16.004], [8.803, 6.41, 16.619], [6.489, 5.985, 19.951], [10.005, 8.071, 15.984], [3.404, 0.811, 17.843], [3.903, 2.564, 19.672], [6.479, 1.023, 11.979], [7.768, 5.523, 10.788], [6.471, 9.578, 20.04], [8.604, 4.391, 15.906], [6.614, 0.558, 13.963], [3.139, 0.686, 15.438], [2.293, 9.463, 18.016], [2.888, 2.696, 16.133], [0.728, 9.712, 16.54], [1.258, 0.644, 14.31], [2.561, 6.49, 16.15], [1.461, 5.125, 13.086]]}, "structure_after_r2SCAN": {"cell_angstrom": [10.5, 10.5, 29.0], "elements": "O Si Si O O Si Si O O Si O O O O O O Si Si O O O O O Si O O O O O Si O O Si Si Si O O O O O Si O Si O O Si O Si O O O O O O Si Si Si O Si O Si O O O O O Si Si Si O O O O O O O Hf O O Hf Hf O Hf O Hf O O Hf O O O Hf O O Hf O Hf O O Hf O O O O Hf O O O Hf Hf O O O Hf O Hf O Hf O O O Hf O Hf O Hf O O O Hf O O Hf O O Hf O Hf O O O Hf O O Lu O O Lu O O O Rb O Lu Lu Lu Lu O O O O Rb", "tags": "011101101001001000001100111100000101100011010011010001100011010011011000122121121211212112122221111211222212211222212111211221121211122122112122111111111111111111", "positions_angstrom": [[3.617, 1.126, 7.38], [9.307, 2.397, 12.979], [5.35, 5.553, 14.253], [6.332, 2.846, 10.094], [2.63, 7.328, 5.554], [6.074, 8.028, 12.672], [2.198, 0.092, 10.153], [6.095, 4.151, 5.791], [5.402, 9.088, 13.656], [1.507, 3.139, 6.176], [9.418, 0.23, 6.008], [1.314, 7.916, 9.72], [2.141, 4.634, 5.937], [0.182, 6.115, 6.0], [4.15, 4.482, 14.001], [10.441, 2.784, 5.844], [6.279, 2.517, 5.981], [1.749, 6.162, 6.33], [7.219, 9.412, 6.859], [8.988, 1.961, 7.93], [8.701, 1.093, 13.748], [0.415, 5.461, 10.6], [2.459, 2.173, 5.28], [8.832, 9.543, 6.96], [2.001, -0.032, 11.756], [3.428, 9.284, 9.866], [10.029, 9.728, 12.298], [2.898, 8.698, 15.434], [9.32, 8.074, 6.564], [2.61, 7.685, 8.649], [4.846, 8.746, 6.32], [6.202, 2.205, 7.58], [6.778, 5.261, 6.781], [7.299, 1.896, 11.032], [9.443, 6.507, 6.936], [0.694, 0.566, 9.554], [8.147, 2.967, 11.974], [1.699, 2.822, 7.771], [9.465, 6.393, 8.567], [7.808, 2.2, 5.529], [9.256, 8.299, 12.291], [5.239, 7.87, 11.277], [3.26, 8.761, 6.097], [9.464, 7.645, 10.84], [5.09, 1.649, 5.264], [9.194, 1.832, 6.306], [3.026, 1.452, 9.808], [0.652, 0.334, 12.618], [9.324, 9.931, 8.459], [7.61, 8.547, 12.438], [3.969, 6.852, 8.963], [2.619, 8.9, 7.575], [6.53, 4.688, 8.281], [8.535, 1.144, 10.27], [3.31, 7.18, 15.764], [3.077, 2.262, 8.407], [6.088, 8.315, 7.227], [6.265, 6.781, 6.736], [0.043, 6.79, 9.884], [9.68, 3.54, 14.041], [3.602, 1.123, 5.75], [6.114, 6.425, 13.118], [8.343, 5.433, 6.436], [1.749, 6.509, 7.937], [5.013, 1.443, 14.79], [9.709, 7.463, 13.588], [5.746, 3.326, 8.658], [9.595, 0.868, 9.089], [4.694, 8.152, 9.816], [5.972, 8.356, 8.859], [3.092, 10.142, 5.247], [4.138, 3.494, 8.508], [4.752, 6.704, 15.237], [-0.361, 7.426, 21.248], [-0.313, 9.177, 23.203], [0.701, 3.966, 17.584], [1.053, 9.176, 21.728], [8.011, 1.928, 16.15], [8.376, 0.104, 18.218], [6.302, 2.169, 21.746], [-0.394, 7.33, 19.193], [4.891, 0.424, 21.258], [4.506, 3.208, 15.581], [5.833, 0.395, 17.568], [8.894, 3.92, 22.838], [6.333, 4.49, 15.005], [7.746, 9.173, 23.268], [7.291, 2.027, 18.016], [5.99, 2.172, 19.65], [7.413, 3.919, 21.46], [8.799, 2.225, 19.441], [6.302, 5.67, 21.746], [2.489, 9.174, 23.262], [7.748, 5.673, 23.268], [1.053, 2.175, 21.725], [0.605, 7.079, 17.506], [4.632, 7.413, 19.136], [0.855, 5.651, 19.603], [3.342, 7.303, 17.44], [6.305, 9.171, 21.742], [6.006, 7.435, 17.611], [8.489, 7.871, 18.142], [4.932, 2.169, 23.219], [4.886, 3.918, 21.26], [1.052, 5.676, 21.728], [2.168, 7.426, 21.444], [8.855, 5.732, 19.463], [7.417, 7.421, 21.455], [8.892, 7.422, 22.838], [4.663, 3.855, 19.073], [8.211, 3.988, 17.816], [4.888, 7.414, 21.259], [7.747, 2.169, 23.272], [8.894, 0.422, 22.837], [4.933, 5.667, 23.219], [7.048, 9.245, 17.533], [-0.363, 3.924, 21.247], [4.508, 0.327, 19.107], [0.131, 1.833, 12.196], [7.92, 9.398, 15.684], [-0.311, 2.175, 23.204], [2.064, 2.263, 17.629], [3.351, 3.999, 17.358], [3.635, 3.923, 22.84], [4.932, 9.171, 23.209], [9.877, 3.937, 19.15], [0.853, 2.235, 19.604], [2.17, 0.423, 21.442], [5.7, 3.303, 17.344], [3.635, 7.422, 22.84], [3.513, 5.629, 19.277], [3.458, 9.102, 19.264], [10.057, 0.642, 19.153], [2.166, 3.928, 21.444], [-0.312, 5.673, 23.205], [7.488, 5.994, 18.018], [-0.359, 0.429, 21.246], [3.637, 0.422, 22.839], [0.516, 9.234, 19.434], [0.342, 1.183, 17.366], [7.419, 0.421, 21.452], [2.029, 5.558, 17.766], [2.49, 2.174, 23.255], [2.49, 5.676, 23.26], [9.667, 0.501, 15.646], [8.365, 6.018, 16.208], [6.05, 5.558, 19.497], [9.536, 7.703, 15.65], [3.018, 0.374, 17.319], [3.478, 2.146, 19.158], [6.439, 0.935, 11.949], [7.812, 5.403, 10.739], [6.029, 9.172, 19.568], [8.312, 3.988, 15.559], [6.66, 0.295, 13.92], [3.121, 0.302, 14.994], [1.872, 9.052, 17.53], [2.667, 2.317, 15.649], [0.186, 9.307, 16.286], [1.077, 0.399, 14.18], [2.198, 6.02, 15.68], [1.48, 4.856, 12.928]]}, "run_times": ["melt and quench of 2 cells with the learned potential PET-MAD, 64 runs (162 atoms): 2,003 to 5,338 s each on 4 vCPUs (AMD EPYC, Intel Xeon).", "r²SCAN relaxation, 128 runs (162 atoms): 145 to 901 s each on 16 vCPUs (AMD EPYC, Intel Xeon).", "HSE06 single point, 4 runs (162 atoms): 586 to 920 s each on 16 vCPUs (AMD EPYC, Intel Xeon)."]}